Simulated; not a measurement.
{"formula": "Li3CuO3", "space_group": "P4_2/mnm", "property": "Seebeck coefficient against doping and temperature", "of": {"carriers": "electrons"}, "method": {"name": "Boltzmann equation at a constant relaxation time, on HSE06's bands with spin–orbit coupling", "program": "The DFT code and BoltzTraP2 26.3.1", "known_error": "In our only tests with gaps over 1 eV in r²SCAN, on three oxides and TiCoSb, whose gaps reach 2.2 eV, it fell short of all 14 measured coefficients, typically by a third. Our tests had bands that were fitted to HSE06's levels at fewer k-points. Our checks add no k-points between the lines that a note describes, so a value can occasionally be off by several times what they show, above all where many bands cross near an edge, as in a supercell."}, "notes": ["Each mass is that of one parabolic band with as many electrons and the same conductivity or Seebeck coefficient.", "The values without an axis are for grains of all orientations side by side.", "While one sign of carrier conducts, the coefficient depends on how the relaxation time changes with energy, and not on its length. The second set of values has scattering in proportion to the density of states, which in doped crystals missed measurements by more, nearly always falling short, and sometimes had the wrong sign.", "The highest power factor is sought among the dopings of 10¹⁷ to 10²¹ per cm³ that give the coefficient the carriers' own sign, and leave the Fermi level within 0.5 eV of the gap.", "Doping only moves the Fermi level in the static crystal's bands, which is crude at 10²¹ per cm³. Phonon drag and polarons are left out, and whether the crystal can be so doped or so heated isn't calculated.", "The remaining notes are on the crystal's structure and ground state.", "In our tests on oxides and fluorides of Cu or Ag that is beyond divalent, the gap in r²SCAN was typically 45 to 65% narrower than HSE06's, which may itself be too wide."], "values": {"net_doping_per_cm3": [1e+18, 1e+19, 1e+20, 1e+21], "seebeck_coefficient_microvolt_per_K": {"300 K": [-628, -431, -239, -88], "600 K": [-728, -530, -333, -151], "900 K": [-776, -578, -380, -186]}, "seebeck_coefficient_with_scattering_by_density_of_states_microvolt_per_K": {"300 K": [-567, -370, -179, -25], "600 K": [-661, -463, -266, -84], "900 K": [-722, -524, -326, -138]}, "seebeck_coefficient_by_axis_microvolt_per_K": {"a": {"300 K": [-630, -432, -241, -90], "600 K": [-730, -532, -336, -153], "900 K": [-778, -580, -382, -189]}, "c": {"300 K": [-614, -417, -224, -61], "600 K": [-696, -498, -301, -111], "900 K": [-742, -544, -346, -150]}}, "conductivity_over_relaxation_time_1e18_per_ohm_m_s": {"300 K": [0.017, 0.17, 1.7, 13], "600 K": [0.011, 0.11, 1.1, 9.0], "900 K": [0.0076, 0.075, 0.74, 6.4]}, "conductivity_over_relaxation_time_by_axis_1e18_per_ohm_m_s": {"a": {"300 K": [0.024, 0.24, 2.3, 18], "600 K": [0.016, 0.16, 1.5, 13], "900 K": [0.011, 0.11, 1.0, 9.1]}, "c": {"300 K": [0.0044, 0.043, 0.41, 2.7], "600 K": [0.0024, 0.024, 0.23, 1.6], "900 K": [0.0014, 0.014, 0.13, 1.0]}}, "fermi_level_above_the_conduction_band_bottom_eV": {"300 K": [-0.12, -0.06, 0.0, 0.1], "600 K": [-0.32, -0.2, -0.08, 0.06], "900 K": [-0.55, -0.37, -0.19, 0.0]}, "conductivity_mass_in_electron_masses": {"300 K": [1.6, 1.6, 1.7, 2.2], "600 K": [2.5, 2.5, 2.5, 3.1], "900 K": [3.7, 3.7, 3.8, 4.4]}, "seebeck_mass_in_electron_masses": {"300 K": [2.8, 2.9, 2.9, 3.1], "600 K": [3.1, 3.1, 3.1, 3.1], "900 K": [3.0, 3.0, 3.0, 2.8]}, "highest_power_factor_over_relaxation_time_1e10_W_per_m_K2_s": {"300 K": 12, "600 K": 21, "900 K": 22}, "doping_at_that_power_factor_per_cm3": {"300 K": 4e+20, "600 K": 7e+20, "900 K": 1e+21}, "seebeck_coefficient_at_that_power_factor_microvolt_per_K": {"300 K": -144, "600 K": -176, "900 K": -190}, "gap_of_these_bands_eV": 2.93}, "structure": {"cell": {"a": 8.658, "c": 3.563}, "sites": [["Li", "4f", 0.167, 0.167, 0], ["Li", "8i", 0.1404, 0.603, 0], ["Cu", "4f", 0.3867, 0.3867, 0], ["O", "4g", 0.3985, 0.6015, 0], ["O", "8i", 0.1776, 0.3877, 0]], "relaxed_in": "r²SCAN", "starting_structure": "a calculated one from the Materials Project"}, "ground_state": {"method": "r²SCAN", "program": "dft", "energy_above_hull_meV_per_atom": 0, "magnetic_order": "none"}, "notes_on_the_results": {"notes": ["HSE06's levels were calculated at every k-point. A rough fit to them, from r²SCAN's bands, served only to choose the first of those k-points.", "The bands have a gap of 2.93 eV, against a gap of 1.59 eV in r²SCAN with spin–orbit coupling.", "Within 0.3 eV of their bottom, the conduction bands have minima at A (one valley, shared by 2 bands). Valleys with a barrier of under 15 meV between them count as one. Where two bands cross, the interpolation can make the crossing look like a valley.", "The sums count the calculated bands' states within 1.2 eV of the band edges, with BoltzTraP2's limit on the Fermi function's argument (fd._FD_XMAX) set to 60. For the second set, our script finds the mean squared velocity at each energy in bins of 0.005 meV, on up to eight randomly shifted k-meshes.", "BoltzTraP2 interpolated the bands from 315 k-points that symmetry leaves distinct, and misses further points near the edges by about 1 meV. The crystal's lattice planes lie up to 8.7 Å apart, so each k-point near a band edge was put on a line of 12 across the zone, at right angles to those planes. As a check, the sums were repeated with lines of half as many, with other random shifts. That changes the given tables of Seebeck coefficients and conductivities by 1% or less, with a coefficient's size taken as at least 86 μV/K and at most 500."]}, "run_times": {"this_property": ["r²SCAN+SOC single point with band energies, 5 runs (28 atoms, 32 k-points): from 13 s (bands at 6 k-points) to 55 s (bands at 78 k-points) on 16 vCPUs, summing to 2.0 min.", "Gaussian-process model of a hybrid's correction to the bands, 5 runs: 1 to 3 s each on 4 vCPUs (AMD EPYC), summing to 9 s.", "HSE06+SOC single point with band energies, 5 runs (28 atoms, 12 k-points, light settings): from 99 s to 5.2 min (both of those: bands at 12 k-points) on 16 vCPUs, summing to 17 min.", "HSE06+SOC single point with band energies, 7 runs (28 atoms, 12 k-points, light settings): from 2.9 min (bands at 10 k-points) to 26 min (bands at 61 k-points) on 16 vCPUs (Intel Xeon), summing to 1.8 h.", "BoltzTraP2, band interpolation and Boltzmann transport, 2 runs (28 atoms, 21 bands): 15 s (159 irreducible k-points) and 17 s (315 irreducible k-points) on 4 vCPUs (Intel Xeon).", "BoltzTraP2, band interpolation and search for valleys (28 atoms, 21 bands, 100 irreducible k-points): 2 s on 4 vCPUs (Intel Xeon).", "Together these used 33 vCPU-hours."]}}